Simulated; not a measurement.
{"formula": "Mg4RuGa5", "space_group": "I4mm", "property": "Bader charges", "method": {"name": "r²SCAN, with Bader's analysis of the density", "program": "our DFT code", "known_error": "In our tests on over 100 crystals, our DFT code's and VASP's mean charges of an element differed by 0.01 e in the median, and by about 0.3 e at most, in perchlorates, where our DFT code's match a calculation with all the electrons."}, "notes": ["Sites are numbered by element in the order of the structure's list, and are given only where an element's atoms differ by 0.05 e or more.", "A Bader charge is not an oxidation state: in a salt it's usually smaller, and in an alloy it also counts how the atoms share the space.", "Our own script averages the atoms' charges, and gives any maximum of the density on a bond between two like atoms of a non-metal or metalloid to those atoms.", "Electrons between the atoms, as in an electride, count as an atom's unless the density has a maximum there."], "structure": {"cell": {"a": 9.071, "c": 4.655}, "sites": [["Mg", "8d", 0.2989, 0, 0], ["Ru", "2a", 0, 0, 0.272], ["Ga", "2a", 0, 0, 0.7776], ["Ga", "8c", 0.1868, 0.1868, 0.4469]], "relaxed_in": "r²SCAN", "starting_structure": "a calculated one from the Alexandria database"}, "values": {"mean_charges_e": {"Mg": 1.34, "Ru": -1.43, "Ga": -0.79}, "charges_of_unlike_sites_e": {"Ga1": -0.25, "Ga2": -0.93}, "mean_basin_volumes_Å3": {"Mg": 10.0, "Ru": 22.8, "Ga": 25.8}}, "ground_state": {"method": "r²SCAN", "program": "our DFT code", "energy_above_hull_meV_per_atom": 105, "magnetic_order": "none"}, "run_times": {"this_property": ["Our DFT code, r²SCAN single point with Bader charges (10 atoms, 648 k-points): 94 s on 4 vCPUs (Intel Xeon)."]}}